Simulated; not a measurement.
{"formula": "CuMoO4", "space_group": "P-1", "property": "core-level shift in X-ray photoemission", "of": {"line": "Mo 3d", "reference": "molybdenum, in space group 229"}, "method": {"name": "r²SCAN without spin–orbit coupling, with a core electron taken out of one atom in a supercell of 48 atoms, and the valence electrons relaxed (ΔSCF). Our own script subtracts the reference crystal's result", "program": "VASP 6.6.1, with our DFT code and pydefect 0.10.1 for a charged supercell's images", "known_error": "Our only tests on magnets were ten lines of Fe, Co, Ni, NiO, Co₃Sn₂S₂, CuBi₂O₄ and VN (to which r²SCAN gives moments), of which divalent Cu's lay 1.5 eV below the measured one, and the others from 0.7 below to 0.4 above, while in ionic oxides without moments most lines were about 1 eV too high."}, "notes": ["The hole leaves the supercell charged. The screening part includes a correction of +0.39 eV for its periodic images, with the electrons' permittivity of 5.1 to 7.4 that our DFT code gives in PBEsol+U.", "Counted from the valence band's top, as the known error's measurements of such crystals are too, a shift tells as much of that top as of the atom's charge. Counted from the Fermi level, as most spectra are, the line would lie higher by up to that top's real distance from the conduction band. The top is r²SCAN's, whose error differs between kinds of state, so a small shift between two crystals with unlike tops may be the functional's.", "A positive shift is a higher binding energy than the reference's. The initial-state part is from the level's depth in the ground state, and the screening part is positive where the hole is screened less well than in the reference. Satellites, vibrations and surfaces are left out.", "The level's depth is from the crystal's own cell, and the screening part from two runs of the supercell with the same settings, with the hole and without. There the hole's atom is a species of its own, and the others may have softer PAW files.", "The reference was calculated at its measured structure.", "The remaining notes are on the crystal's structure and ground state.", "A non-collinear magnetic order, of which none was calculated, may be lower.", "r²SCAN can choose the wrong magnetic order, or give one to a crystal that really has none."], "caution": "The crystal's structure or ground state is in some doubt; see the notes after the results.", "values": {"binding_energy_from_the_valence_band_top_eV": 230.23, "binding_energy_shift_eV": 2.33, "initial_state_part_eV": 1.17, "screening_part_eV": 1.15, "counted_from": "the valence band's top", "reference_counted_from": "the Fermi level"}, "structure": {"cell": {"a": 4.743, "b": 4.86, "c": 5.881, "alpha": 88.53, "beta": 80.57, "gamma": 86.95}, "sites": [["Cu", "2i", 0.011, 0.2476, 0.3465], ["Mo", "2i", 0.464, 0.2565, 0.8247], ["O", "2i", 0.2337, 0.9027, 0.3795], ["O", "2i", 0.2482, 0.4317, 0.6466], ["O", "2i", 0.2807, 0.9543, 0.9085], ["O", "2i", 0.2885, 0.4261, 0.1225]], "relaxed_in": "r²SCAN", "starting_structure": "a measured one from the Crystallography Open Database"}, "ground_state": {"method": "r²SCAN", "program": "our DFT code", "energy_above_hull_meV_per_atom": 0, "magnetic_order": "antiferromagnetic"}, "notes_on_the_results": {"notes": ["The spins were started in the crystal's antiferromagnetic order. The reference, molybdenum, is calculated with no moments allowed, so any shift includes what the moments themselves do.", "The remaining notes are on the crystal's structure and ground state.", "Without a U, the gap in r²SCAN of a compound with moments on an open d shell can be several times too narrow."]}, "run_times": {"this_property": ["Our DFT code, PBEsol+U DFPT permittivity and Born charges with their ground state (24 atoms, 72 k-points, 288-point k-mesh for the field's response in a reduced basis, spin-polarised): 5.8 min on 32 vCPUs (AMD EPYC).", "pydefect, image-charge correction: 2 s on 4 vCPUs (Intel Xeon).", "Its runs, timed or not, include those on its reference."]}}